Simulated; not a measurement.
{"formula": "EuZn2Sb2", "space_group": "P-3m1", "property": "plasma frequency and Fermi velocity", "method": {"name": "r²SCAN+rVV10", "program": "The DFT code and BoltzTraP2 26.3.1", "known_error": "In our tests on 28 metals, its plasma frequencies missed the measured ones by 13% in the median and were mostly too high, most of all in the magnets Fe and FeSn, at 1.7 and 2.6 times the measured."}, "notes": ["BoltzTraP2 interpolated the bands from 523 irreducible k-points. The sums over the Fermi surface are at 300 K, without spin–orbit coupling. The plasma frequency is Drude's, unscreened. All electrons are taken to have one mean free path λ, which isn't calculated. Correlations that make electrons heavier are left out.", "These are the figures of the magnetic order that is given, and can change much with that order.", "The remaining notes are on the crystal's structure and ground state.", "r²SCAN can make the volume of a compound of divalent Eu 5% too small."], "caution": "Some of these results are doubtful; see the notes after them.", "values": {"plasma_frequency_eV": 1.51, "rms_fermi_velocity_1e5_m_per_s": 4.55, "resistivity_times_mean_free_path_1e-16_ohm_m2": 110, "lowest_plasma_frequency_eV": 0.86, "highest_plasma_frequency_eV": 1.75, "resistivity_times_mean_free_path_along_best_axis_1e-16_ohm_m2": 88.7, "resistivity_times_mean_free_path_along_worst_axis_1e-16_ohm_m2": 214, "spin_polarisation_of_current_percent": 41}, "structure": {"cell": {"a": 4.486, "c": 7.425}, "sites": [["Eu", "1a", 0, 0, 0], ["Zn", "2d", "1/3", "2/3", 0.3622], ["Sb", "2d", "1/3", "2/3", 0.7348]], "relaxed_in": "r²SCAN+rVV10", "starting_structure": "a calculated one from the Materials Project"}, "ground_state": {"method": "r²SCAN+rVV10", "program": "dft", "energy_above_hull_meV_per_atom": 0, "magnetic_order": "ferromagnetic", "kind_of_order_is_decided_in_this_method": false}, "notes_on_the_results": {"notes": ["The plasma frequency is 1.75 eV in the ab plane and 0.86 along c, with a root mean square of 1.51.", "The resistivity times λ is 88.7 × 10⁻¹⁶ Ω m² in the ab plane and 214 along c, with a harmonic mean of 110.", "The mean plasma frequency is 1.27 eV for the majority spin and 0.82 eV for the minority spin, which add in squares. In these sums the two spins have 0.10 and 0.01 states per eV and atom, with root-mean-square velocities of 4.00 and 8.22 × 10⁵ m/s. With one relaxation time, the current's spin polarisation is 41%, in favour of the majority spin.", "r²SCAN+rVV10 puts europium's filled 4f states too high, so the real crystal may be a semiconductor, with no Fermi surface.", "The remaining notes are on the crystal's structure and ground state.", "Learned potentials relaxed some other structures of this formula and put them higher, and DFT didn't calculate them, so one may still be lower.", "The magnetic order is undecided, since the lowest states are too close to rank with confidence.", "r²SCAN puts europium's filled 4f states too high, which often closes a gap, and then makes its magnetic order unreliable. In that functional the crystal's electrons nearly fill whole bands, so the real one may well be a semiconductor.", "Spin–orbit coupling takes the ground state's density of states at the Fermi level from 0.12 to 0.18 per eV per atom.", "r²SCAN+rVV10 can choose the wrong magnetic order in a metal."]}, "run_times": {"this_property": ["r²SCAN+rVV10 single point with band energies, 5 runs (5 atoms, 900 k-points, spin-polarised): from 14 s (bands at 82 k-points) to 20 s (bands at 523 k-points) on 16 vCPUs (AMD EPYC), summing to 84 s.", "BoltzTraP2, band interpolation and Boltzmann transport, 3 runs (5 atoms, 12 bands): from 13 s (82 irreducible k-points) to 14 s (523 irreducible k-points) on 4 vCPUs (Intel Xeon), summing to 41 s.", "Together these used 25 vCPU-minutes."]}}